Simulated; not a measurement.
{"material": "Ta₂C on CdSe(000-1)", "family": "metallic compounds on III–V and II–VI semiconductors", "design": {"semiconductor": "CdSe", "face": "(000-1)", "contact": "Ta2C"}, "name": "Ta₂C on CdSe(000-1)", "semiconductor": "CdSe", "semiconductor_face": "(000-1)", "contact": "Ta2C", "contact_structure": "relaxed from COD 8101059", "contact_space_group": "P-3m1", "spin": "none, so any magnetic order is left out", "terminating_element": null, "segregated_element": null, "method": "Periodic cells of alternating semiconductor and contact, each with two interfaces and its own orientation of the contact, which takes the strain. The learned potential PET-MAD chose each cell's endings and arrangement. Our DFT code then relaxed all but the semiconductor's middle in r²SCAN (PAW, 480 eV). A barrier joins r²SCAN's Fermi level to the bulk's HSE06 band edges through the electrostatic potential in that middle, with spin–orbit coupling in the valence edge. It is the named face's, and the interface energy is the mean of that face's and the opposite one's. The interface energy is against the bulk semiconductor and the strained contact, whose strain energy is the learned potential's, at the chemical potentials given, which are in the middle of any range that is left free, and against the pure element for any added atoms. That with no reservoir has each cell at the potentials that favour it least, of those that the two crystals allow. A relaxation has settled once its forces are under 0.12 eV/Å and the next step promises under 0.03 eV, or once they are under 0.35 eV/Å and two steps have gained under 0.03 eV.", "check_against_measurements": {"summary": "This method failed its comparison with measurements on such contacts. Against 47 published barriers of cleanly laid contacts on III–V crystals, nearly all pure metals and two on an antimony-covered face, it was 0.30 eV off (root mean square), and 0.19 eV too low on average. The difference between two contacts on one crystal was 0.22 eV off, which is worse than the 0.17 eV of predicting none, though the difference between two semiconductors under one metal did beat that. These compounds, the ordered alloys and interface energies are unchecked. So these values are this method's, and aren't known to be a real contact's.", "properties": {}}, "notes": ["with one cell, the barrier is that of the arrangement found, and another search could give a different one", "on this polar face the barrier is rough, as the potential's slope in the semiconductor's middle is followed in a straight line to the face", "every interface is clean and at 0 K; the search lets the outer 3 to 4 Å of each crystal mix, which for a reactive metal can take up most or all of the contact, as that may be only 11 Å thick", "the search is short and can miss the lowest arrangement, and the barriers have no image lowering or band bending", "the k-mesh is shifted to leave out the zone's centre, so states at a band's very edge aren't sampled; a negative barrier means that the Fermi level lies in the band, and its size is rough", "VASP supplied the band edges' small steps from the k-mesh to the true extrema, and the spin–orbit shift", "the search could add or remove outer atoms, so the element that meets the contact needn't be the one that usually ends this face", "the comparison with measurements above has no II–VI crystal; in a separate one, electron barriers on ZnS, ZnTe and CdTe were nearly 0.4 eV too low"], "caution": "Some of these results are doubtful; see the notes after them.", "electron_barrier_eV": 0.02, "hole_barrier_eV": 1.4, "hse06_band_gap_eV": 1.41, "interface_energy_J_per_m2": 0.5, "interface_energy_with_no_reservoir_J_per_m2": 1.04, "values_are": "means over the cells", "cells_without_a_result": 0, "barrier_standard_error_eV": 0.14, "barrier_standard_error_is": "from the 0.14 eV by which such a contact's cells usually scatter", "chemical_potentials_against_the_elements_eV": {"Cd": -0.76, "Se": -0.76, "Ta": -0.55, "C": -1.1}, "cells": [{"contact_face": "(0001)", "contact_strains_percent": [2.5, 2.5], "area_angstrom2": 114.5, "formula": "C39Cd48Se58Ta78", "electron_barrier_eV": 0.02, "hole_barrier_eV": 1.4, "interface_energy_J_per_m2": 0.5, "rough_electron_barrier_at_the_opposite_face_eV": -0.64, "depth_of_the_deepest_atom_whose_bonding_differs_from_the_bulks_angstrom": 3.4, "k_mesh": [4, 4, 1], "largest_force_eV_per_angstrom": 0.048, "relaxation_settled": true, "thickest_mixed_layer_angstrom": 0.0, "contact_atoms": 117, "contact_atoms_over_3.6_angstrom_from_the_semiconductors": 71, "structure_from_the_learned_potential": {"lattice_angstrom": [[8.692, 7.528, 0.0], [-10.865, 3.764, 0.0], [-4.035, 2.084, 40.202]], "species": ["Ta", "Ta", "Ta", "Ta", "Ta", "Ta", "Ta", "Ta", "Ta", "Ta", "Ta", "Ta", "Ta", "C", "C", "C", "C", "C", "C", "C", "C", "C", "C", "C", "C", "C", "Ta", "Ta", "Ta", "Ta", "Ta", "Ta", "Ta", "Ta", "Ta", "Ta", "Ta", "Ta", "Ta", "Se", "Se", "Se", "Se", "Se", "Se", "Se", "Se", "Se", "Cd", "Cd", "Cd", "Cd", "Cd", "Cd", "Cd", "Se", "Se", "Se", "Se", "Se", "Se", "Se", "Cd", "Cd", "Cd", "Cd", "Cd", "Cd", "Cd", "Se", "Se", "Se", "Se", "Se", "Se", "Se", "Cd", "Cd", "Cd", "Cd", "Cd", "Cd", "Cd", "Se", "Se", "Se", "Se", "Se", "Se", "Se", "Cd", "Cd", "Cd", "Cd", "Cd", "Cd", "Cd", "Se", "Se", "Se", "Se", "Se", "Se", "Se", "Cd", "Cd", "Cd", "Cd", "Cd", "Cd", "Cd", "Se", "Se", "Se", "Se", "Se", "Se", "Se", "Cd", "Cd", "Cd", "Cd", "Cd", "Cd", "Cd", "Se", "Se", "Se", "Se", "Se", "Se", "Se", "Cd", "Cd", "Cd", "Cd", "Cd", "Cd", "Se", "Se", "Se", "Se", "Se", "Se", "Se", "Ta", "Ta", "Ta", "Ta", "Ta", "Ta", "Ta", "Ta", "Ta", "Ta", "Ta", "Ta", "Ta", "C", "C", "C", "C", "C", "C", "C", "C", "C", "C", "C", "C", "C", "Ta", "Ta", "Ta", "Ta", "Ta", "Ta", "Ta", "Ta", "Ta", "Ta", "Ta", "Ta", "Ta", "Ta", "Ta", "Ta", "Ta", "Ta", "Ta", "Ta", "Ta", "Ta", "Ta", "Ta", "Ta", "Ta", "C", "C", "C", "C", "C", "C", "C", "C", "C", "C", "C", "C", "C", "Ta", "Ta", "Ta", "Ta", "Ta", "Ta", "Ta", "Ta", "Ta", "Ta", "Ta", "Ta", "Ta"], "cartesian_positions_angstrom": [[0.35, 2.737, -16.279], [-2.333, 8.525, -16.265], [5.383, 5.061, -16.257], [2.217, 5.363, -16.255], [-0.993, 5.636, -16.252], [0.858, 8.225, -16.248], [-9.158, 3.598, -16.241], [-4.169, 5.943, -16.239], [7.2, 7.678, -16.24], [-7.343, 6.202, -16.235], [-2.839, 3.046, -16.219], [4.041, 7.992, -16.209], [-5.991, 3.318, -16.198], [0.221, 0.927, -15.09], [1.987, 3.51, -15.076], [-2.496, 6.702, -15.056], [0.7, 6.385, -15.046], [-3.809, 9.616, -15.045], [-0.66, 9.281, -15.041], [-5.684, 7.005, -15.035], [-1.122, 3.785, -15.034], [3.882, 6.112, -15.029], [-4.322, 4.125, -14.991], [-7.536, 4.386, -14.99], [-2.969, 1.222, -14.986], [2.525, 9.018, -14.975], [0.539, 4.572, -13.885], [-2.138, 10.383, -13.878], [-0.824, 7.478, -13.875], [3.671, 4.27, -13.858], [-1.27, 1.956, -13.854], [5.497, 6.862, -13.858], [-2.643, 4.873, -13.85], [-5.818, 5.164, -13.846], [2.37, 7.199, -13.844], [1.021, 10.037, -13.841], [-3.994, 7.782, -13.834], [1.812, 1.718, -13.799], [-4.462, 2.291, -13.724], [-2.283, 8.613, -12.038], [-4.136, 5.934, -12.014], [5.288, 5.045, -12.006], [4.09, 7.919, -11.968], [0.819, 8.006, -11.962], [-2.55, 3.087, -11.943], [-6.265, 3.477, -11.94], [0.17, 0.8, -11.921], [1.988, 3.667, -11.918], [-4.334, 7.571, -9.535], [0.062, 0.024, -9.262], [0.008, 7.597, -9.282], [-2.22, 3.71, -9.248], [4.342, 7.502, -9.239], [-6.419, 3.768, -9.201], [2.161, 3.782, -9.189], [-8.619, 5.015, -8.454], [4.365, 4.997, -8.45], [-4.3, 5.096, -8.436], [-2.195, 8.8, -8.475], [-2.156, 1.205, -8.444], [-0.049, 5.053, -8.524], [2.197, 8.792, -8.408], [-8.692, 5.018, -5.757], [4.346, 5.018, -5.757], [-4.346, 5.018, -5.757], [-2.173, 8.782, -5.757], [-2.173, 1.255, -5.757], [0.0, 5.018, -5.757], [2.173, 8.782, -5.757], [-6.519, 3.764, -4.877], [-4.346, 7.528, -4.877], [-2.173, 3.764, -4.877], [0.0, 7.528, -4.877], [0.0, 0.0, -4.877], [2.173, 3.764, -4.877], [4.346, 7.528, -4.877], [-6.519, 3.764, -2.212], [-4.346, 7.528, -2.212], [-2.173, 3.764, -2.212], [0.0, 7.528, -2.212], [0.0, 0.0, -2.212], [2.173, 3.764, -2.212], [4.346, 7.528, -2.212], [-8.692, 5.018, -1.332], [4.346, 5.018, -1.332], [-4.346, 5.018, -1.332], [-2.173, 8.782, -1.332], [-2.173, 1.255, -1.332], [0.0, 5.018, -1.332], [2.173, 8.782, -1.332], [-8.692, 5.018, 1.332], [4.346, 5.018, 1.332], [-4.346, 5.018, 1.332], [-2.173, 8.782, 1.332], [-2.173, 1.255, 1.332], [0.0, 5.018, 1.332], [2.173, 8.782, 1.332], [-6.519, 3.764, 2.212], [-4.346, 7.528, 2.212], [-2.173, 3.764, 2.212], [0.0, 7.528, 2.212], [0.0, 0.0, 2.212], [2.173, 3.764, 2.212], [4.346, 7.528, 2.212], [-6.519, 3.764, 4.877], [-4.346, 7.528, 4.877], [-2.173, 3.764, 4.877], [0.0, 7.528, 4.877], [0.0, 0.0, 4.877], [2.173, 3.764, 4.877], [4.346, 7.528, 4.877], [-8.692, 5.018, 5.757], [4.346, 5.018, 5.757], [-4.346, 5.018, 5.757], [-2.173, 8.782, 5.757], [-2.173, 1.255, 5.757], [0.0, 5.018, 5.757], [2.173, 8.782, 5.757], [-8.741, 5.146, 8.437], [4.345, 5.017, 8.426], [-4.268, 4.845, 8.352], [-2.256, 8.675, 8.436], [-2.058, 1.407, 8.352], [-0.19, 5.04, 8.354], [2.312, 8.765, 8.437], [-2.174, 3.762, 9.394], [-6.577, 3.774, 9.336], [-2.148, 11.236, 9.335], [-4.47, 7.304, 9.32], [4.605, 7.531, 9.319], [0.04, 7.576, 9.334], [2.04, 3.986, 9.324], [1.285, 5.024, 11.723], [5.871, 7.687, 11.721], [-4.974, 6.136, 11.721], [-7.089, 3.262, 11.848], [-0.151, 8.277, 11.848], [-10.14, 3.528, 11.848], [-3.956, 3.018, 12.32], [-1.933, 5.687, 12.32], [-0.629, 2.6, 12.322], [4.347, 5.024, 12.34], [-3.261, 8.646, 12.35], [2.599, 2.269, 12.352], [2.841, 7.915, 12.351], [-0.503, 4.519, 14.181], [-2.358, 1.94, 14.181], [-3.663, 4.84, 14.181], [2.708, 4.205, 14.225], [4.455, 6.849, 14.224], [-4.993, 7.775, 14.224], [-1.841, 7.452, 14.233], [-5.533, 2.216, 14.234], [0.85, 1.633, 14.236], [-0.002, 10.041, 14.261], [1.331, 7.123, 14.283], [-6.834, 5.122, 14.286], [-3.193, 10.347, 14.285], [-2.003, 5.597, 15.443], [-0.677, 2.704, 15.444], [-3.845, 3.003, 15.443], [1.172, 5.285, 15.448], [6.159, 7.637, 15.45], [-5.164, 5.908, 15.45], [-0.165, 8.219, 15.47], [4.344, 5.023, 15.47], [-10.19, 3.566, 15.473], [-7.034, 3.284, 15.474], [2.986, 7.909, 15.482], [2.524, 2.402, 15.482], [-3.342, 8.522, 15.481], [-2.174, 3.766, 16.654], [1.001, 3.472, 16.67], [4.676, 8.692, 16.669], [-0.34, 6.36, 16.67], [-3.507, 6.664, 16.669], [-0.845, 0.882, 16.673], [-5.337, 4.058, 16.673], [-6.67, 6.949, 16.684], [2.83, 6.068, 16.684], [6.009, 5.81, 16.684], [1.499, 8.978, 16.693], [-1.669, 9.271, 16.694], [-8.525, 4.34, 16.695], [-1.837, 7.435, 19.094], [-0.003, 10.043, 19.105], [-3.179, 10.333, 19.097], [4.51, 6.857, 19.093], [1.335, 7.143, 19.095], [-6.857, 5.12, 19.098], [0.832, 1.642, 19.099], [-2.342, 1.935, 19.086], [-5.521, 2.227, 19.094], [-5.016, 7.726, 19.092], [2.671, 4.246, 19.095], [-0.504, 4.537, 19.087], [-3.68, 4.828, 19.084], [-0.168, 8.207, 20.318], [-7.024, 3.288, 20.321], [-10.198, 3.578, 20.324], [6.183, 7.631, 20.312], [3.006, 7.919, 20.313], [-5.184, 5.892, 20.31], [2.504, 2.416, 20.322], [-0.671, 2.705, 20.314], [-3.846, 2.996, 20.307], [-3.344, 8.498, 20.313], [4.343, 5.021, 20.312], [1.166, 5.308, 20.313], [-2.007, 5.599, 20.307], [-0.336, 6.37, 21.528], [1.504, 8.979, 21.534], [-1.673, 9.266, 21.533], [6.017, 5.793, 21.527], [2.838, 6.081, 21.526], [-5.349, 4.057, 21.527], [-8.526, 4.347, 21.545], [-0.839, 0.871, 21.536], [4.678, 8.69, 21.524], [-3.512, 6.659, 21.52], [-6.687, 6.952, 21.532], [0.997, 3.476, 21.537], [-2.176, 3.765, 21.525]]}, "structure_relaxed_in_r2scan": {"lattice_angstrom": [[8.692, 7.528, 0.0], [-10.865, 3.764, 0.0], [-4.034, 2.079, 40.219]], "species": ["Ta", "Ta", "Ta", "Ta", "Ta", "Ta", "Ta", "Ta", "Ta", "Ta", "Ta", "Ta", "Ta", "C", "C", "C", "C", "C", "C", "C", "C", "C", "C", "C", "C", "C", "Ta", "Ta", "Ta", "Ta", "Ta", "Ta", "Ta", "Ta", "Ta", "Ta", "Ta", "Ta", "Ta", "Se", "Se", "Se", "Se", "Se", "Se", "Se", "Se", "Se", "Cd", "Cd", "Cd", "Cd", "Cd", "Cd", "Cd", "Se", "Se", "Se", "Se", "Se", "Se", "Se", "Cd", "Cd", "Cd", "Cd", "Cd", "Cd", "Cd", "Se", "Se", "Se", "Se", "Se", "Se", "Se", "Cd", "Cd", "Cd", "Cd", "Cd", "Cd", "Cd", "Se", "Se", "Se", "Se", "Se", "Se", "Se", "Cd", "Cd", "Cd", "Cd", "Cd", "Cd", "Cd", "Se", "Se", "Se", "Se", "Se", "Se", "Se", "Cd", "Cd", "Cd", "Cd", "Cd", "Cd", "Cd", "Se", "Se", "Se", "Se", "Se", "Se", "Se", "Cd", "Cd", "Cd", "Cd", "Cd", "Cd", "Cd", "Se", "Se", "Se", "Se", "Se", "Se", "Se", "Cd", "Cd", "Cd", "Cd", "Cd", "Cd", "Se", "Se", "Se", "Se", "Se", "Se", "Se", "Ta", "Ta", "Ta", "Ta", "Ta", "Ta", "Ta", "Ta", "Ta", "Ta", "Ta", "Ta", "Ta", "C", "C", "C", "C", "C", "C", "C", "C", "C", "C", "C", "C", "C", "Ta", "Ta", "Ta", "Ta", "Ta", "Ta", "Ta", "Ta", "Ta", "Ta", "Ta", "Ta", "Ta", "Ta", "Ta", "Ta", "Ta", "Ta", "Ta", "Ta", "Ta", "Ta", "Ta", "Ta", "Ta", "Ta", "C", "C", "C", "C", "C", "C", "C", "C", "C", "C", "C", "C", "C", "Ta", "Ta", "Ta", "Ta", "Ta", "Ta", "Ta", "Ta", "Ta", "Ta", "Ta", "Ta", "Ta"], "cartesian_positions_angstrom": [[0.352, 2.746, -16.262], [-2.327, 8.541, -16.239], [5.36, 5.057, -16.237], [2.217, 5.369, -16.235], [-0.994, 5.636, -16.249], [0.85, 8.24, -16.245], [-9.156, 3.609, -16.227], [-4.165, 5.946, -16.234], [7.192, 7.673, -16.242], [-7.34, 6.208, -16.226], [-2.833, 3.051, -16.186], [4.038, 8.001, -16.204], [-5.98, 3.325, -16.186], [0.217, 0.942, -15.074], [1.979, 3.52, -15.063], [-2.491, 6.71, -15.056], [0.706, 6.381, -15.047], [-3.811, 9.629, -15.04], [-0.662, 9.296, -15.028], [-5.696, 7.0, -15.031], [-1.116, 3.79, -15.023], [3.88, 6.123, -15.02], [-4.321, 4.14, -14.964], [-7.54, 4.397, -14.996], [-2.958, 1.226, -14.994], [2.514, 9.023, -14.977], [0.524, 4.583, -13.86], [-2.143, 10.39, -13.843], [-0.818, 7.448, -13.849], [3.656, 4.278, -13.811], [-1.269, 1.935, -13.816], [5.502, 6.884, -13.85], [-2.623, 4.895, -13.819], [-5.83, 5.18, -13.828], [2.37, 7.214, -13.843], [1.021, 10.052, -13.837], [-4.008, 7.786, -13.82], [1.826, 1.733, -13.744], [-4.475, 2.29, -13.705], [-2.295, 8.602, -12.047], [-4.141, 5.956, -12.004], [5.308, 5.063, -12.007], [4.099, 7.93, -11.959], [0.804, 8.008, -11.954], [-2.55, 3.102, -11.935], [-6.258, 3.473, -11.935], [0.209, 0.804, -11.901], [1.968, 3.686, -11.896], [-4.339, 7.561, -9.548], [0.046, 0.002, -9.302], [-0.011, 7.564, -9.334], [-2.215, 3.722, -9.254], [4.34, 7.504, -9.246], [-6.436, 3.752, -9.203], [2.167, 3.766, -9.211], [-8.636, 5.002, -8.431], [4.37, 4.994, -8.433], [-4.314, 5.088, -8.421], [-2.197, 8.783, -8.457], [-2.157, 1.209, -8.429], [-0.044, 5.04, -8.486], [2.176, 8.77, -8.401], [-8.692, 5.018, -5.757], [4.346, 5.018, -5.757], [-4.346, 5.018, -5.757], [-2.173, 8.782, -5.757], [-2.173, 1.255, -5.757], [0.0, 5.018, -5.757], [2.173, 8.782, -5.757], [-6.519, 3.764, -4.877], [-4.346, 7.528, -4.877], [-2.173, 3.764, -4.877], [0.0, 7.528, -4.877], [0.0, 0.0, -4.877], [2.173, 3.764, -4.877], [4.346, 7.528, -4.877], [-6.519, 3.764, -2.212], [-4.346, 7.528, -2.212], [-2.173, 3.764, -2.212], [0.0, 7.528, -2.212], [0.0, 0.0, -2.212], [2.173, 3.764, -2.212], [4.346, 7.528, -2.212], [-8.692, 5.018, -1.332], [4.346, 5.018, -1.332], [-4.346, 5.018, -1.332], [-2.173, 8.782, -1.332], [-2.173, 1.255, -1.332], [0.0, 5.018, -1.332], [2.173, 8.782, -1.332], [-8.692, 5.018, 1.332], [4.346, 5.018, 1.332], [-4.346, 5.018, 1.332], [-2.173, 8.782, 1.332], [-2.173, 1.255, 1.332], [0.0, 5.018, 1.332], [2.173, 8.782, 1.332], [-6.519, 3.764, 2.212], [-4.346, 7.528, 2.212], [-2.173, 3.764, 2.212], [0.0, 7.528, 2.212], [0.0, 0.0, 2.212], [2.173, 3.764, 2.212], [4.346, 7.528, 2.212], [-6.519, 3.764, 4.877], [-4.346, 7.528, 4.877], [-2.173, 3.764, 4.877], [0.0, 7.528, 4.877], [0.0, 0.0, 4.877], [2.173, 3.764, 4.877], [4.346, 7.528, 4.877], [-8.692, 5.018, 5.757], [4.346, 5.018, 5.757], [-4.346, 5.018, 5.757], [-2.173, 8.782, 5.757], [-2.173, 1.255, 5.757], [0.0, 5.018, 5.757], [2.173, 8.782, 5.757], [-8.739, 5.112, 8.457], [4.345, 5.019, 8.444], [-4.267, 4.862, 8.366], [-2.232, 8.698, 8.457], [-2.077, 1.407, 8.365], [-0.18, 5.028, 8.366], [2.274, 8.776, 8.457], [-2.175, 3.765, 9.402], [-6.556, 3.789, 9.327], [-2.178, 11.251, 9.326], [-4.446, 7.338, 9.289], [4.56, 7.54, 9.285], [0.037, 7.547, 9.328], [2.055, 3.945, 9.287], [1.286, 4.971, 11.704], [5.824, 7.702, 11.704], [-4.948, 6.166, 11.708], [-7.134, 3.254, 11.858], [-0.141, 8.32, 11.856], [-10.115, 3.494, 11.856], [-3.973, 3.024, 12.337], [-1.927, 5.695, 12.336], [-0.635, 2.586, 12.336], [4.345, 5.022, 12.361], [-3.258, 8.664, 12.376], [2.602, 2.259, 12.375], [2.821, 7.91, 12.373], [-0.482, 4.54, 14.181], [-2.354, 1.912, 14.182], [-3.694, 4.844, 14.184], [2.701, 4.212, 14.233], [4.464, 6.848, 14.231], [-5.004, 7.769, 14.238], [-1.814, 7.456, 14.238], [-5.553, 2.233, 14.242], [0.835, 1.61, 14.241], [-0.003, 10.04, 14.281], [1.317, 7.128, 14.301], [-6.83, 5.118, 14.303], [-3.184, 10.354, 14.305], [-2.006, 5.591, 15.462], [-0.678, 2.714, 15.463], [-3.838, 3.002, 15.463], [1.185, 5.295, 15.473], [6.162, 7.624, 15.476], [-5.176, 5.918, 15.476], [-0.15, 8.228, 15.501], [4.346, 5.026, 15.502], [-10.191, 3.551, 15.503], [-7.049, 3.296, 15.502], [2.983, 7.902, 15.508], [2.533, 2.404, 15.508], [-3.345, 8.528, 15.51], [-2.173, 3.77, 16.663], [1.002, 3.479, 16.676], [4.679, 8.7, 16.672], [-0.338, 6.362, 16.682], [-3.501, 6.665, 16.672], [-0.844, 0.887, 16.683], [-5.336, 4.067, 16.683], [-6.661, 6.953, 16.707], [2.827, 6.069, 16.699], [6.008, 5.822, 16.703], [1.509, 8.991, 16.715], [-1.663, 9.264, 16.716], [-8.534, 4.348, 16.714], [-1.845, 7.436, 19.116], [-0.007, 10.047, 19.125], [-3.18, 10.336, 19.118], [4.511, 6.86, 19.108], [1.33, 7.147, 19.114], [-6.862, 5.121, 19.118], [0.829, 1.65, 19.12], [-2.347, 1.94, 19.101], [-5.523, 2.222, 19.116], [-5.018, 7.722, 19.112], [2.663, 4.251, 19.112], [-0.51, 4.54, 19.102], [-3.684, 4.831, 19.1], [-0.172, 8.209, 20.341], [-7.026, 3.29, 20.347], [-10.198, 3.581, 20.348], [6.184, 7.635, 20.332], [3.004, 7.924, 20.336], [-5.184, 5.893, 20.332], [2.501, 2.417, 20.342], [-0.674, 2.708, 20.336], [-3.847, 3.002, 20.333], [-3.342, 8.501, 20.338], [4.343, 5.024, 20.332], [1.164, 5.31, 20.335], [-2.007, 5.6, 20.331], [-0.331, 6.372, 21.559], [1.5, 8.986, 21.561], [-1.67, 9.272, 21.562], [6.018, 5.799, 21.547], [2.841, 6.091, 21.548], [-5.352, 4.065, 21.557], [-8.528, 4.356, 21.576], [-0.834, 0.878, 21.566], [4.679, 8.689, 21.553], [-3.507, 6.661, 21.551], [-6.692, 6.958, 21.556], [0.999, 3.478, 21.564], [-2.174, 3.765, 21.552]]}}], "notes_on_the_results": {"notes": ["in cell 1 the two interfaces together are rich in the semiconductor's anions, as the search could choose among a face's endings and add atoms; a real contact with fewer to draw on could have another barrier", "at electron barriers under 0.16 eV the Fermi level is inside r²SCAN's own conduction band, whose electrons may hold the barrier up", "the search could add or remove atoms at the chemical potentials given, as if from a reservoir, and the interface energy includes what that gained; had the two crystals been their only source, with pure elements left over, the same cells would give 1.04 J/m², or less if those elements reacted in turn", "the calculated gap is 0.2 to 0.4 eV narrower than the measured one"]}, "run_times": ["structure search with the learned potential PET-MAD, 3 runs (124 to 223 atoms): 499 to 733 s each on 16 vCPUs (AMD EPYC, Intel Xeon).", "r²SCAN relaxation in our DFT code (223 atoms): 693 s on 60 vCPUs (AMD EPYC).", "r²SCAN single point in our DFT code (223 atoms): 1,775 s on 60 vCPUs (AMD EPYC)."]}